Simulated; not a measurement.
{"formula": "CuInI3Br", "space_group": "P1", "property": "electric field gradients and quadrupole couplings", "method": {"name": "r²SCAN+rVV10", "program": "dft", "known_error": "In our tests on 74 crystals, 83 quadrupole couplings of various elements lay typically 10% from the measured ones, and within 25% four times in five, though small ones can be far off."}, "notes": ["The gradients are for atoms at rest. Vzz is the tensor's principal value of largest size. A coupling is the size of eQVzz/h, for the isotope's tabulated quadrupole moment Q (Stone, IAEA, INDC(NDS)-0833, 2021). A site's number counts its element's sites in the structure's order.", "Spin–orbit coupling is left out, which can move the gradients at and beside In and I. In our tests it moved some heavy elements' by next to nothing, and Bi's in Bi₂Se₃ by over half.", "The remaining notes are on the crystal's structure and ground state.", "r²SCAN binds monovalent Cu in halides too weakly against divalent Cu and the metal, by 0.3 to 0.5 eV for each Cu atom in our tests against measurement. So it makes the real CuCl, CuBr and CuI unstable, and halides with less Cu too stable.", "r²SCAN+rVV10 puts Cu's and Ag's filled d levels too high, so such a compound's gap is typically 1 to 2 eV too narrow, and can close.", "With spin–orbit coupling a gap in r²SCAN+rVV10 is usually too narrow, so it needn't be nearer the real one than the gap without."], "values": {"sites": {"Cu": {"Vzz_1e21_V_per_m2": -0.61, "asymmetry": 0.27, "Vzz_axis": "at 51° to its shortest bond (to Br)", "isotope": "63Cu", "quadrupole_coupling_size_MHz": 3.22, "highest_NQR_line_MHz": 1.63}, "In": {"Vzz_1e21_V_per_m2": 1.14, "asymmetry": 0.43, "isotope": "115In", "quadrupole_coupling_size_MHz": 21.3, "highest_NQR_line_MHz": 3.5}, "I1": {"Vzz_1e21_V_per_m2": 51.5, "asymmetry": 0.67, "isotope": "127I", "quadrupole_coupling_size_MHz": 856, "highest_NQR_line_MHz": 239}, "I2": {"Vzz_1e21_V_per_m2": 50.9, "asymmetry": 0.67, "isotope": "127I", "quadrupole_coupling_size_MHz": 847, "highest_NQR_line_MHz": 236}, "I3": {"Vzz_1e21_V_per_m2": 51.6, "asymmetry": 0.63, "isotope": "127I", "quadrupole_coupling_size_MHz": 859, "highest_NQR_line_MHz": 241}, "Br": {"Vzz_1e21_V_per_m2": 31.4, "asymmetry": 0.69, "isotope": "79Br", "quadrupole_coupling_size_MHz": 234, "highest_NQR_line_MHz": 126}}}, "structure": {"cell": {"a": 5.999, "b": 6.06, "c": 7.201, "alpha": 114.47, "beta": 113.53, "gamma": 90.4}, "sites": [["Cu", "1a", 0, 0, 0], ["In", "1a", 0.2436, 0.7503, 0.5078], ["I", "1a", 0.3847, 0.3594, 0.2444], ["I", "1a", 0.6381, 0.1468, 0.7668], ["I", "1a", 0.8483, 0.8759, 0.2395], ["Br", "1a", 0.1189, 0.6381, 0.765]], "relaxed_in": "r²SCAN+rVV10", "starting_structure": "a calculated one from the Open Quantum Materials Database"}, "ground_state": {"method": "r²SCAN+rVV10", "program": "dft", "energy_above_hull_meV_per_atom": 23, "magnetic_order": "none"}, "notes_on_the_results": {"notes": ["By Löwdin's projections, Cu's d orbitals hold 9.89 electrons, and dxy + dx²−y² − (dxz + dyz)/2 − dz² is −0.02, with z along the axis of Vzz. These counts move charge from anions to cations, so they compare only between sites with like neighbours, and to about 0.03 electron. A positive imbalance makes Vzz more positive, but uneven p orbitals, which aren't counted, often outweigh it."]}, "run_times": {"this_property": ["r²SCAN+rVV10 single point with electric field gradients (6 atoms, 180 k-points): 24 s on 16 vCPUs (Intel Xeon).", "r²SCAN+rVV10 single point (6 atoms, 180 k-points): 49 s on 16 vCPUs (Intel Xeon).", "Together these used 19 vCPU-minutes."]}}